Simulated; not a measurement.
{"formula": "Ca2SiO4", "space_group": "P2_1/c", "property": "Raman spectrum", "method": {"name": "harmonic modes at Γ, from force constants, Born charges and Raman tensors by perturbation theory in r²SCAN, with Placzek's formula for a powder's areas at 532 nm and 300 K, off resonance", "program": "The DFT code, with our own scripts for the modes, their symmetries and their areas", "known_error": "In our tests on 40 insulators, half of 110 measured Raman lines were met within 1.4%, and nine in ten within 7%; the line of largest area was the one that is measured strongest in 8 of 10 crystals (whose spectra we took from memory), and no efficiency was set against a measured one."}, "notes": ["Strongest means of largest area. Widths aren't calculated, and a narrow line may stand taller.", "Only a few kinds of bond are examined in naming a mode's motion, so it may also stretch others.", "The remaining notes are on the crystal's structure and ground state.", "A real form can lie above another if it is made at high pressure or temperature. DFT can also misrank two forms, as r²SCAN puts rutile above anatase, and hcp Co above bcc.", "The gap in r²SCAN is typically 20 to 30% too narrow, by our tests."], "caution": "Some of these results are doubtful; see the notes after them.", "structure": {"cell": {"a": 5.505, "b": 6.738, "c": 10.387, "beta": 117.03}, "sites": [["Ca", "4e", 0.017, 0.0023, 0.2985], ["Ca", "4e", 0.2952, 0.6562, 0.5688], ["Si", "4e", 0.3494, 0.2184, 0.5817], ["O", "4e", 0.1499, 0.1679, 0.1375], ["O", "4e", 0.2752, 0.1704, 0.9271], ["O", "4e", 0.2755, 0.5138, 0.0583], ["O", "4e", 0.3287, 0.7501, 0.3066]], "relaxed_in": "r²SCAN", "starting_structure": "a measured one from the Crystallography Open Database"}, "values": {"lines_allowed_by_symmetry": 42, "strongest_line_cm-1": 855, "strongest_line_percent_of_area": 18, "strongest_line_efficiency_1e-9_per_cm_per_sr": 20, "total_efficiency_1e-9_per_cm_per_sr": 110, "lines": [{"frequency_cm-1": 101, "symmetry": "Bg", "area_percent_of_strongest": 5, "kinetic_energy_and_motion": "Ca 59%, O 34%"}, {"frequency_cm-1": 114, "symmetry": "Ag", "area_percent_of_strongest": 2, "kinetic_energy_and_motion": "O 73%, Ca 20%; turns SiO₄ groups"}, {"frequency_cm-1": 141, "symmetry": "Ag", "area_percent_of_strongest": 2, "kinetic_energy_and_motion": "Ca 90%"}, {"frequency_cm-1": 149, "symmetry": "Ag", "area_percent_of_strongest": 17, "kinetic_energy_and_motion": "Ca 51%, O 39%"}, {"frequency_cm-1": 156, "symmetry": "Bg", "area_percent_of_strongest": "<1", "kinetic_energy_and_motion": "Ca 65%, O 28%"}, {"frequency_cm-1": 163, "symmetry": "Bg", "area_percent_of_strongest": 11, "kinetic_energy_and_motion": "Ca 56%, O 39%"}, {"frequency_cm-1": 167, "symmetry": "Ag", "area_percent_of_strongest": 25, "kinetic_energy_and_motion": "Ca 54%, O 37%"}, {"frequency_cm-1": 172, "symmetry": "Bg", "area_percent_of_strongest": 3, "kinetic_energy_and_motion": "Ca 55%, O 32%"}, {"frequency_cm-1": 172, "symmetry": "Ag", "area_percent_of_strongest": 11, "kinetic_energy_and_motion": "Ca 66%, O 25%"}, {"frequency_cm-1": 196, "symmetry": "Ag", "area_percent_of_strongest": 8, "kinetic_energy_and_motion": "Ca 65%, O 23%"}, {"frequency_cm-1": 201, "symmetry": "Bg", "area_percent_of_strongest": 6, "kinetic_energy_and_motion": "Ca 56%, O 29%"}, {"frequency_cm-1": 203, "symmetry": "Ag", "area_percent_of_strongest": 14, "kinetic_energy_and_motion": "Ca 75%, O 17%"}, {"frequency_cm-1": 220, "symmetry": "Bg", "area_percent_of_strongest": 3, "kinetic_energy_and_motion": "O 57%, Ca 32%"}, {"frequency_cm-1": 234, "symmetry": "Ag", "area_percent_of_strongest": 32, "kinetic_energy_and_motion": "O 82%; turns SiO₄ groups"}, {"frequency_cm-1": 243, "symmetry": "Ag", "area_percent_of_strongest": 19, "kinetic_energy_and_motion": "Ca 46%, O 42%"}, {"frequency_cm-1": 247, "symmetry": "Bg", "area_percent_of_strongest": 5, "kinetic_energy_and_motion": "Ca 55%, O 40%"}, {"frequency_cm-1": 259, "symmetry": "Bg", "area_percent_of_strongest": 2, "kinetic_energy_and_motion": "O 68%, Ca 21%"}, {"frequency_cm-1": 262, "symmetry": "Ag", "area_percent_of_strongest": 29, "kinetic_energy_and_motion": "Ca 50%, O 46%"}, {"frequency_cm-1": 275, "symmetry": "Bg", "area_percent_of_strongest": 3, "kinetic_energy_and_motion": "O 52%, Ca 40%"}, {"frequency_cm-1": 283, "symmetry": "Bg", "area_percent_of_strongest": 3, "kinetic_energy_and_motion": "O 53%, Ca 41%"}, {"frequency_cm-1": 286, "symmetry": "Ag", "area_percent_of_strongest": 11, "kinetic_energy_and_motion": "O 50%, Ca 41%"}, {"frequency_cm-1": 295, "symmetry": "Bg", "area_percent_of_strongest": 5, "kinetic_energy_and_motion": "O 67%, Ca 22%"}, {"frequency_cm-1": 304, "symmetry": "Ag", "area_percent_of_strongest": 17, "kinetic_energy_and_motion": "O 75%, Ca 17%; turns SiO₄ groups"}, {"frequency_cm-1": 312, "symmetry": "Bg", "area_percent_of_strongest": 2, "kinetic_energy_and_motion": "Ca 63%, O 30%"}, {"frequency_cm-1": 365, "symmetry": "Ag", "area_percent_of_strongest": 14, "kinetic_energy_and_motion": "O 96%; bends SiO₄ groups"}, {"frequency_cm-1": 410, "symmetry": "Bg", "area_percent_of_strongest": 4, "kinetic_energy_and_motion": "O 84%; bends SiO₄ groups"}, {"frequency_cm-1": 422, "symmetry": "Ag", "area_percent_of_strongest": 10, "kinetic_energy_and_motion": "O 99%; bends SiO₄ groups"}, {"frequency_cm-1": 422, "symmetry": "Bg", "area_percent_of_strongest": 6, "kinetic_energy_and_motion": "O 97%; bends SiO₄ groups"}, {"frequency_cm-1": 509, "symmetry": "Ag", "area_percent_of_strongest": 6, "kinetic_energy_and_motion": "O 76%, Si 23%; bends SiO₄ groups"}, {"frequency_cm-1": 518, "symmetry": "Bg", "area_percent_of_strongest": 8, "kinetic_energy_and_motion": "O 78%, Si 17%; bends SiO₄ groups"}, {"frequency_cm-1": 532, "symmetry": "Bg", "area_percent_of_strongest": 2, "kinetic_energy_and_motion": "O 76%, Si 19%; bends SiO₄ groups"}, {"frequency_cm-1": 532, "symmetry": "Ag", "area_percent_of_strongest": 15, "kinetic_energy_and_motion": "O 78%, Si 21%; bends SiO₄ groups"}, {"frequency_cm-1": 549, "symmetry": "Ag", "area_percent_of_strongest": 10, "kinetic_energy_and_motion": "O 68%, Si 23%; bends SiO₄ groups"}, {"frequency_cm-1": 559, "symmetry": "Bg", "area_percent_of_strongest": 3, "kinetic_energy_and_motion": "O 73%, Si 19%; bends SiO₄ groups"}, {"frequency_cm-1": 845, "symmetry": "Ag", "area_percent_of_strongest": 95, "kinetic_energy_and_motion": "O 74%, Si 26%; stretches Si–O"}, {"frequency_cm-1": 854, "symmetry": "Bg", "area_percent_of_strongest": "<1", "kinetic_energy_and_motion": "O 93%; stretches Si–O"}, {"frequency_cm-1": 855, "symmetry": "Ag", "area_percent_of_strongest": 100, "kinetic_energy_and_motion": "O 79%, Si 21%; stretches Si–O"}, {"frequency_cm-1": 872, "symmetry": "Bg", "area_percent_of_strongest": 9, "kinetic_energy_and_motion": "O 60%, Si 39%; stretches Si–O antisymmetrically"}, {"frequency_cm-1": 899, "symmetry": "Ag", "area_percent_of_strongest": 9, "kinetic_energy_and_motion": "O 56%, Si 44%; stretches Si–O antisymmetrically"}, {"frequency_cm-1": 916, "symmetry": "Bg", "area_percent_of_strongest": 3, "kinetic_energy_and_motion": "O 55%, Si 44%; stretches Si–O antisymmetrically"}, {"frequency_cm-1": 975, "symmetry": "Ag", "area_percent_of_strongest": 39, "kinetic_energy_and_motion": "O 57%, Si 43%; stretches Si–O antisymmetrically"}, {"frequency_cm-1": 991, "symmetry": "Bg", "area_percent_of_strongest": "<1", "kinetic_energy_and_motion": "O 55%, Si 44%; stretches Si–O antisymmetrically"}], "optical_modes_by_where_symmetry_allows_them": {"Raman": "21Ag + 21Bg", "infrared": "20Au + 19Bu"}, "mean_electronic_permittivity": 3.1}, "ground_state": {"method": "r²SCAN", "program": "dft", "energy_above_hull_meV_per_atom": 14, "magnetic_order": "none"}, "notes_on_the_results": {"notes": ["The line at 845 cm⁻¹ is 95% as strong as the strongest, so a small error could make them change places.", "In the vibration at 855 cm⁻¹, with the largest move of an atom taken as 0.1 Å, the first-order changes of length include −0.02 to +0.14 Å for Si–O (1.61 to 1.65 Å long, and changing most at 1.64) and −0.10 to +0.01 Å for Ca–O (2.23 to 2.64 Å long, and changing most at 2.39).", "For the three strongest lines, the sites with at least 15% of the kinetic energy are: O1 (59%) and Si (21%) in the Ag line at 855 cm⁻¹; O2 (58%) and Si (26%) in the Ag line at 845 cm⁻¹; O3 (52%) and Si (43%) in the Ag line at 975 cm⁻¹. An element's sites are numbered in the structure's order.", "A separate calculation of its harmonic spectrum, by frozen waves, found no imaginary mode at its own wavevectors.", "The remaining notes are on the crystal's structure and ground state.", "The crystal lies 14 meV per atom above another structure of this formula, a measured one (COD 9014595) in space group Pnma."]}, "run_times": {"this_property": ["r²SCAN DFPT Γ-point phonons, permittivity and Born charges with their ground state (28 atoms, 30 k-points, further k-points of its own for the field's response): 61 s on 16 vCPUs (AMD EPYC).", "r²SCAN DFPT Raman tensors and χ⁽²⁾ with their ground state (28 atoms, 18 k-points, 32-point k-mesh for the density and further k-points of its own for the field's response): 63 s on 16 vCPUs (AMD EPYC).", "Together these used 33 vCPU-minutes."]}}